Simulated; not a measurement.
{"material": "amorphous Al₇₁Si₂₂Hf₇ oxynitride with 39% N", "family": "amorphous high-κ oxides", "design": {"base": "Al", "second": "Hf", "second_percent": 7, "third": "Si", "third_percent": 22, "fourth": null, "fourth_percent": 0, "nitrogen": 39}, "nominal_atomic_percent": {"Al": 29.87, "Hf": 2.95, "N": 22.59, "O": 35.33, "Si": 9.26}, "method": "One cell of this glass, which learned potentials quenched from the melt and DFT then relaxed. One cell's values scatter about the glass's. Springs kept the hot anions from pairing. So fast a quench leaves more disorder than a real glass has, and the composition may really crystallise or unmix. VASP then calculated the cells in r²SCAN+rVV10 at one k-point, without spin. A cell counts as relaxed if no force is over 0.15 eV/Å. A learned potential proposes how the ions follow a strain or a field, and directions in which it slides are pinned. That can leave one cell's modulus a fifth too high. The moduli are Voigt's averages, an upper bound. Neighbours are counted within 1.32 times the cation's usual distance to its three nearest anions, and their means are over the cations. The mean bond length averages each kind of bond's median. The formation energy is from the elements' crystals and molecules, whose runs had their own cutoff and k-meshes, with no correction. The electrons' responses are plain r²SCAN's. The spectrum is of independent electrons on a finer mesh, with the empty bands raised by HSE06's shift. Tauc's line is fitted where α is 30,000 to 200,000 per cm, and no gap is given where it ends well below the cells' lowest transitions. The index is at 633 nm, from ε∞ in a finite field, with that spectrum's dispersion.", "check_against_measurements": {"summary": "Against measurements on dense films and bulk glasses of oxides and oxynitrides, this method's mean error, and its root-mean-square error in a change, were: density 1% low and 5% (45 cases); Young's modulus 18% low and 21% (29 cases); index 1% high and 3% (34 cases); dielectric constant κ 3% low and 37% (76 cases); Tauc gap 13% low and 23% (31 cases, and 1 with no value). Over amorphous materials of all sorts, they were 1% high and 2% for 50 bond lengths, and 1% high and 13% for 53 coordination numbers. No formation energy or thermal conductivity was compared.", "properties": {"density": {"bar": "met", "least_change_taken_as_resolved": "12%"}, "Young's modulus": {"bar": "missed, with an error in a change of 21% (23% among films), against a bar of 11% and 64% for predicting no change", "least_change_taken_as_resolved": "26%"}, "refractive index": {"bar": "missed, with an error in a change of 4.1% among films, against a bar of 3.5% and 19% for predicting no change", "least_change_taken_as_resolved": "7%"}, "dielectric constant κ": {"bar": "missed, with an error in a change of 37% (45% among films), against a bar of 15% and 90% for predicting no change", "least_change_taken_as_resolved": "57%"}, "Tauc gap": {"bar": "missed, with an error in a change of 23%, against a bar of 9% and 39% for predicting no change", "least_change_taken_as_resolved": "26%"}, "mean bond length": {"bar": "missed, with an error in a change of 2.7% among films, against a bar of 2% and 22% for predicting no change", "least_change_taken_as_resolved": "4%"}, "mean coordination number": {"bar": "missed, with an error in a change of 13% (15% among films), against a bar of 10% and 69% for predicting no change", "least_change_taken_as_resolved": "17%"}}}, "atoms_in_the_cell": {"Al": 31, "Hf": 3, "N": 23, "O": 36, "Si": 9}, "density_g_per_cm3": 3.735, "youngs_modulus_gpa": 185.283, "mean_coordination": 4.465, "mean_bond_length_angstrom": 1.848, "formation_energy_ev_per_atom": -2.393, "bulk_modulus_gpa": 129.493, "shear_modulus_gpa": 73.436, "failures": [], "structure_from_the_learned_potential": {"cubic_cell_side_angstrom": 10.411, "positions_angstrom": {"Al": [[10.138, 4.317, 7.396], [8.544, 7.995, 7.574], [2.442, 9.817, 5.9], [5.262, 8.171, 1.513], [6.132, 5.16, 0.673], [6.298, 10.343, 7.203], [2.607, 1.974, 3.258], [5.498, 2.521, 2.283], [2.081, 3.251, 9.258], [4.598, 2.088, 5.582], [6.796, 0.066, 0.636], [5.114, 1.958, 9.515], [10.038, 8.08, 9.984], [5.193, 9.502, 4.553], [8.557, 0.626, 8.307], [10.285, 8.88, 2.156], [2.278, 7.285, 1.195], [2.715, 9.428, 2.73], [3.695, 5.187, 5.499], [1.007, 10.227, 8.295], [1.09, 7.579, 7.079], [8.862, 6.072, 2.511], [6.066, 6.856, 3.972], [7.573, 5.864, 8.713], [1.899, 2.103, 6.331], [6.571, 4.323, 4.371], [9.078, 1.038, 2.937], [8.424, 3.534, 2.104], [9.795, 0.867, 0.173], [7.18, 1.816, 4.931], [0.544, 3.452, 1.275]], "Hf": [[9.787, 9.945, 5.427], [3.932, 8.964, 9.101], [0.89, 4.343, 4.077]], "N": [[3.416, 9.736, 4.31], [7.689, 5.863, 4.234], [6.416, 3.275, 5.846], [4.582, 5.879, 7.025], [8.168, 9.702, 7.158], [9.89, 4.46, 5.601], [8.718, 7.832, 2.031], [2.432, 10.235, 9.526], [4.948, 4.005, 1.447], [9.967, 4.56, 2.462], [10.375, 9.594, 0.525], [4.93, 5.307, 4.017], [8.331, 4.307, 8.061], [6.046, 8.566, 3.097], [5.53, 3.383, 8.45], [9.452, 2.128, 1.515], [7.08, 2.852, 3.238], [5.903, 5.836, 9.452], [1.008, 8.46, 5.431], [1.445, 8.059, 2.698], [0.928, 0.444, 6.545], [5.908, 0.548, 5.467], [2.139, 5.908, 4.764]], "O": [[10.156, 0.97, 8.817], [3.405, 2.196, 9.986], [9.492, 6.964, 6.481], [5.458, 6.454, 1.773], [8.648, 7.222, 9.216], [7.723, 10.375, 2.252], [4.334, 2.132, 3.635], [10.142, 6.564, 4.022], [8.05, 0.525, 9.983], [8.825, 1.277, 4.691], [0.823, 6.855, 0.14], [5.36, 8.683, 7.629], [2.663, 8.647, 7.4], [1.92, 3.313, 2.378], [0.15, 8.593, 8.273], [3.411, 3.478, 5.903], [1.128, 2.031, 0.105], [3.178, 4.725, 9.022], [5.722, 1.464, 0.813], [2.999, 7.115, 9.758], [1.469, 2.364, 4.595], [3.568, 8.594, 1.371], [5.476, 7.808, 5.362], [2.915, 5.843, 1.934], [1.136, 4.461, 10.18], [5.825, 9.078, 0.168], [5.282, 0.426, 8.659], [1.049, 5.978, 7.997], [2.591, 0.681, 1.884], [7.758, 5.011, 1.311], [7.123, 6.883, 7.229], [3.365, 1.055, 6.41], [8.272, 8.893, 4.498], [7.447, 1.723, 7.576], [10.298, 10.227, 3.341], [1.177, 3.167, 7.696]], "Si": [[2.411, 1.018, 0.255], [9.145, 5.943, 5.234], [4.785, 4.958, 8.493], [6.995, 3.304, 7.501], [5.566, 7.236, 6.889], [4.327, 5.251, 2.375], [1.831, 5.882, 9.469], [1.273, 7.285, 4.244], [7.742, 8.834, 2.986]]}}, "structure_relaxed_by_dft": {"cubic_cell_side_angstrom": 10.39, "positions_angstrom": {"Al": [[10.107, 4.301, 7.387], [8.54, 7.98, 7.569], [2.436, 9.788, 5.883], [5.261, 8.154, 1.485], [6.113, 5.16, 0.689], [6.288, 10.33, 7.187], [2.594, 1.97, 3.249], [5.485, 2.511, 2.284], [2.068, 3.24, 9.244], [4.586, 2.064, 5.569], [6.791, 0.065, 0.637], [5.095, 1.948, 9.507], [10.012, 8.068, 9.969], [5.186, 9.48, 4.542], [8.54, 0.633, 8.294], [10.276, 8.878, 2.156], [2.279, 7.275, 1.171], [2.712, 9.411, 2.712], [3.68, 5.157, 5.505], [0.999, 10.208, 8.278], [1.074, 7.556, 7.052], [8.854, 6.072, 2.513], [6.03, 6.831, 3.899], [7.551, 5.857, 8.72], [1.905, 2.095, 6.328], [6.556, 4.314, 4.364], [9.072, 1.046, 2.939], [8.408, 3.533, 2.094], [9.783, 0.873, 0.174], [7.176, 1.817, 4.935], [0.539, 3.449, 1.269]], "Hf": [[9.776, 9.933, 5.419], [3.922, 8.943, 9.046], [0.877, 4.326, 4.065]], "N": [[3.411, 9.695, 4.298], [7.665, 5.858, 4.213], [6.4, 3.273, 5.841], [4.576, 5.863, 7.016], [8.145, 9.684, 7.151], [9.845, 4.442, 5.592], [8.706, 7.828, 2.02], [2.424, 10.204, 9.497], [4.933, 3.994, 1.441], [9.95, 4.561, 2.448], [10.376, 9.583, 0.521], [4.907, 5.273, 4.024], [8.307, 4.295, 8.065], [6.034, 8.576, 3.075], [5.518, 3.385, 8.453], [9.446, 2.132, 1.519], [7.068, 2.852, 3.235], [5.869, 5.855, 9.453], [1.013, 8.442, 5.408], [1.447, 8.036, 2.681], [0.931, 0.442, 6.532], [5.902, 0.548, 5.444], [2.132, 5.882, 4.758]], "O": [[10.138, 0.977, 8.8], [3.392, 2.192, 9.964], [9.481, 6.964, 6.46], [5.465, 6.443, 1.836], [8.627, 7.208, 9.213], [7.721, 10.369, 2.252], [4.32, 2.131, 3.631], [10.13, 6.531, 4.01], [8.038, 0.553, 9.973], [8.821, 1.291, 4.694], [0.815, 6.844, 0.131], [5.359, 8.669, 7.581], [2.662, 8.611, 7.383], [1.917, 3.317, 2.376], [0.139, 8.573, 8.254], [3.404, 3.452, 5.915], [1.12, 2.03, 0.109], [3.163, 4.714, 9.007], [5.697, 1.448, 0.821], [2.995, 7.095, 9.739], [1.466, 2.361, 4.591], [3.57, 8.584, 1.353], [5.469, 7.77, 5.317], [2.913, 5.839, 1.921], [1.114, 4.453, 10.158], [5.849, 9.044, 0.146], [5.259, 0.422, 8.64], [1.035, 5.96, 7.969], [2.587, 0.684, 1.88], [7.743, 5.005, 1.304], [7.117, 6.861, 7.22], [3.363, 1.03, 6.401], [8.254, 8.881, 4.494], [7.422, 1.712, 7.554], [10.297, 10.216, 3.346], [1.169, 3.16, 7.678]], "Si": [[2.395, 1.007, 0.248], [9.113, 5.931, 5.224], [4.77, 4.957, 8.49], [6.974, 3.298, 7.491], [5.565, 7.215, 6.851], [4.3, 5.213, 2.39], [1.82, 5.868, 9.445], [1.28, 7.266, 4.229], [7.728, 8.823, 2.979]]}}, "run_times": ["melt and quench on the learned potential PET-MAD-S 1.6 (with VASP's single points, to correct its pressure), 6 runs (100 to 102 atoms): 3,329 to 5,841 s each on 4 vCPUs (AMD EPYC, Intel Xeon).", "r²SCAN+rVV10 relaxation in VASP, 6 runs (100 to 102 atoms): 248 to 385 s each on 16 vCPUs (AMD EPYC).", "r²SCAN response to a field in VASP, 4 runs (100 to 102 atoms): 896 to 1,325 s each on 16 vCPUs (AMD EPYC, Intel Xeon).", "r²SCAN+rVV10 force constants in VASP, 4 runs (100 to 102 atoms): 376 to 1,277 s each on 16 vCPUs (AMD EPYC, Intel Xeon).", "r²SCAN+rVV10 elastic constants in VASP, 6 runs (100 to 102 atoms): 632 to 991 s each on 16 vCPUs (AMD EPYC, Intel Xeon).", "HSE06 levels in VASP, 4 runs (100 to 102 atoms): 104 to 133 s each on 16 vCPUs (AMD EPYC).", "r²SCAN optical spectrum in VASP, 4 runs (100 to 102 atoms): 298 to 674 s each on 16 vCPUs (AMD EPYC)."]}